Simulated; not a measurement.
{"formula": "Y2Sc5Ni3", "space_group": "Cmc2_1", "property": "orbital make-up of the electronic states", "method": {"name": "r²SCAN, with Löwdin's projections of the states", "program": "our DFT code", "known_error": "In our tests on 61 crystals, our DFT code and VASP agreed within 0.05 eV on a centre and 1 point on a share nine times in ten, but another choice of orbitals often changes a share by 10 to 60% of itself, and typically moves a centre by 0.1 eV, or by 0.3 for an early metal's d and 0.7 for a metal's p."}, "notes": ["Our DFT code projects the states on free atoms' orbitals, made orthogonal by Löwdin's method, and our own script averages over energy, so counts and shares are approximate.", "A shell's centre is the mean energy of the middle 80% of its filled states, over all its element's atoms, and its marks are the means around their 10% and 90% points. Its count includes its share of the bonds, so a formally empty shell has one too.", "Energies are from the Fermi level, and states are counted down to −12 eV, or −17 for Y 4d and Sc 3d. A shell may have gaps between its marks, so its centre is a mean and needn't be a level. Weight in a distant band can pull a mark far out, and the centre too.", "Densities of states are of both spins, and are converged to about 5%, except beside narrow peaks and in dips. Those at the Fermi level are averaged over about 0.1 eV, so beside a steep edge they take in its tail.", "The rest of the states lies in shells that aren't named, such as most elements' outer s, or in no orbital, as between the atoms. Most metals' empty p shells aren't projected on, so their neighbours' counts and shares take in part of that weight.", "The d shells of Y and Sc are wide enough to take in part of the neighbours' states, so their weight in the filled states and at the Fermi level can be too high."], "caution": "The crystal's structure or ground state is in some doubt; see the notes after the results.", "values": {"filled_shells": {"Y 4d": {"electrons_per_atom": 2.2, "centre_eV": -1.62, "lower_mark_eV": -3.2, "upper_mark_eV": -0.2}, "Sc 3d": {"electrons_per_atom": 1.8, "centre_eV": -1.37, "lower_mark_eV": -2.9, "upper_mark_eV": -0.2}, "Ni 3d": {"electrons_per_atom": 8.9, "centre_eV": -2.16, "lower_mark_eV": -2.6, "upper_mark_eV": -1.5}}, "states_at_the_fermi_level_per_eV_per_atom": 0.96, "mean_states_per_eV_per_atom_in_ranges_from_the_fermi_level": {"−1.5 to 0 eV": 0.81, "−0.3 to 0 eV": 1.11, "0 to 0.3 eV": 0.88, "0 to 1.5 eV": 1.17}, "shares_at_the_fermi_level_percent": {"Sc 3d": 52, "Y 4d": 18, "Ni 3d": 9, "the rest": 20}, "states_at_the_fermi_level_per_eV_per_atom_of_its_element": {"Y 4d": 0.88, "Sc 3d": 1.01, "Ni 3d": 0.28}}, "structure": {"cell": {"a": 3.473, "b": 28.946, "c": 8.518}, "sites": [["Y", "4a", 0, 0.0207, 0], ["Y", "4a", 0, 0.3265, 0.0677], ["Sc", "4a", 0, 0.0878, 0.3355], ["Sc", "4a", 0, 0.1993, 0.2345], ["Sc", "4a", 0, 0.214, 0.8734], ["Sc", "4a", 0, 0.3731, 0.517], ["Sc", "4a", 0, 0.4361, 0.1886], ["Ni", "4a", 0, 0.1219, 0.7889], ["Ni", "4a", 0, 0.2552, 0.5693], ["Ni", "4a", 0, 0.4754, 0.7747]], "relaxed_in": "r²SCAN", "starting_structure": "a calculated one from the Alexandria database"}, "ground_state": {"method": "r²SCAN", "program": "our DFT code", "energy_above_hull_meV_per_atom": 53, "magnetic_order": "antiferromagnetic", "kind_of_order_is_decided_in_this_method": false}, "notes_on_the_results": {"notes": ["Within 1.5 eV of the Fermi level the density of states, per eV and atom and averaged over about 0.1 eV, is highest (1.46) at the upper end of that range. Within 1.5 eV of the Fermi level it is lowest (0.62) at −1.00 eV.", "The remaining notes are on the crystal's structure and ground state.", "The magnetic order is undecided, since the lowest states are too close to rank with confidence. DFT often gives a metal weak moments that the real one lacks, so this one's may not be real."]}, "run_times": {"this_property": ["Our DFT code, r²SCAN single point with density of states (40 atoms, 120 k-points, 456-point k-mesh for the density of states, spin-polarised): 99 min on 16 vCPUs (Intel Xeon)."]}}